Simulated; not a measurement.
{"fragment": "CH3C(CH)NH2", "formula": "C3H6N", "face": "Pt(111)", "about": "Part of a network of reactions for the thermal atomic layer deposition of Pt on itself. The slab was cut from the crystal at rev-vdW-DF2's lattice (a = 3.954 Å), and is 6.8 Å thick, with its lowest 50% of atoms held. In rev-vdW-DF2's tests of this slab with Cl, CO and an adatom, a finer k-mesh than the energies' moved an energy of adsorption by up to 0.02 eV (1.5%), a wider cell (where the site was the same) by 0.03 eV (1.7%), and more held layers by 0.04 eV (2.7%), where the percentages are of those energies' mean size.", "method": "Plane-wave PAW DFT. rev-vdW-DF2 made the structures and vibrations, from starts that learned potentials proposed, and r²SCAN+rVV10, optB88-vdW and RPBE are single points on those structures. optB88-vdW is close kin to rev-vdW-DF2, so their agreement shows little, and RPBE has no dispersion, so it binds large fragments too weakly. A star marks what is adsorbed. Each fragment is alone in its cell on a clean face, where a film that grows is crowded and rough. Energies are electronic, with no zero-point energy unless they say so. The slab is Pt76, with its lowest 38 atoms held, in a cell of 1.29 nm² by 25 Å, with a dipole correction. Its k-mesh is 2×2 shifted for structures and 3×3 shifted for energies, which are extrapolated from a Gaussian smearing of 0.2 eV. Each energy had a search for lower electronic states. rev-vdW-DF2's also tested for a magnet, and the other methods have spin only where it found one. Free molecules and solids were relaxed in rev-vdW-DF2 too, in cells and meshes of their own, and each method has one cutoff for them and the slab. Atoms count as bonded within 1.22 times the sum of their covalent radii plus 0.1 Å, and hollows of different stacking aren't told apart. Wavenumbers are with the slab held still, so by the reduced mass the stretch of a bond to one of its atoms is too low, by up to about half where that atom is much the lighter.", "search": "The learned potential PET-MAD relaxed 112 starts, which were made by docking it at random sites. It then tried 64 changes to the lowest. Another learned potential relaxed 144 more starts. DFT relaxed 5 of the proposed structures.", "known_errors": ["Against 9 binding energies of H, O and small molecules on Ru, Rh and Ir, derived from measurements, the mean absolute error was 0.33 eV (29% of the mean size) in rev-vdW-DF2, 0.49 (43%) in r²SCAN+rVV10, 0.33 (29%) in optB88-vdW and 0.29 (25%) in RPBE. In rev-vdW-DF2, all of them were too strong. RPBE's error is mostly that of NH₃ and two alkanes, which it binds too weakly or not at all. In rev-vdW-DF2, 7 differences between them of over 0.2 eV (0.61 on average) were 25% off, and 100% had the right sign. So rev-vdW-DF2 missed our pass mark (0.2 eV and 25%, with differences under 50% off and 85% right in sign). Trends between faces are barely tested. No measured case had a halogen, a precursor or a large ligand, or was on Mo or a compound.", "A random 75 early fragments were searched again, about three times as hard and from another seed. In rev-vdW-DF2 that found a state over 0.1 eV lower (3% of a mean formation energy) in 6 of them, by at most 0.8 eV. The larger ones among them had had about 50 to 65 starts on PET-MAD, where later ones have 112."], "formation_energy_eV": {"reaction": "3 CH4(g) + NH3(g) → CH3C(CH)NH2* + 4.5 H2(g)", "rev-vdW-DF2": 1.8, "r²SCAN+rVV10": 1.86, "optB88-vdW": 1.89, "RPBE": 3.54, "range": "1.74 eV, 77% of their mean size (0.09 eV without RPBE)", "signs": "agree"}, "in_rev-vdW-DF2": {"bonded": "C to 2 Pt; C to 1 Pt; N to 1 Pt", "bonds_to_the_slab_Å": {"C1–Pt(s)": [2.03, 2.1], "C3–Pt(s)": [2.08], "N8–Pt(s)": [2.15]}, "own_bonds_Å": {"C1–C3": 1.5, "C3–C4": 1.52, "C3–N8": 1.5}, "bader_charge_e": 0.1, "bader_charges_e": {"C1": -0.16, "C3": 0.23, "C4": 0.02, "N8": -0.91}, "work_function_eV": {"clean": 5.95, "with_it": 4.85}, "d_band_centre_of_the_bonded_atoms_when_clean_eV": -2.18, "largest_move_of_a_slab_atom_Å": 0.22, "wavenumbers_cm-1": "143 162 195 242 301 342 398 510 544 615 653 701 779 917 977 1016 1032 1086 1123 1243 1348 1416 1429 1534 2905 2923 2984 3027 3306 3403", "poses_and_their_eV_above_it_on_the_structures_mesh": [["C to 2 Pt; C to 1 Pt; N to 1 Pt", 0.0], ["C to 2 Pt; C to 1 Pt; N to 1 Pt", 0.09], ["C to 2 Pt; C to 1 Pt", 0.18], ["C to 1 Pt; N to 1 Pt", 0.44]], "structure_Å": "C1 0.00 0.00 1.57; H2 0.28 -0.66 2.41; C3 -0.66 1.30 1.92; C4 -1.66 1.28 3.06; H5 -1.14 1.12 4.02; H6 -2.22 2.23 3.11; H7 -2.39 0.48 2.91; N8 0.32 2.42 2.05; H9 1.19 2.11 2.50; H10 -0.09 3.20 2.57; Pt(s) 1.32 0.27 0.06; Pt(s) -1.03 -1.21 0.20; Pt(s) -1.50 1.56 0.03; Pt(s) 0.85 3.10 0.08"}, "run_times": ["a search for a fragment's poses with the learned potential PET-MAD (86 atoms): 703 s on 16 vCPUs (Intel Xeon).", "relaxations with a learned potential, and not DFT (86 atoms): 16 s on one shared H100.", "rev-vdW-DF2 relaxation of a slab, 6 runs (76 to 86 atoms): 85 to 330 s each on 16 vCPUs (AMD EPYC, Intel Xeon).", "rev-vdW-DF2 single point on a slab, with a search for lower electronic states, 3 runs (76 to 86 atoms): 26 to 634 s each on 16 vCPUs (AMD EPYC).", "r²SCAN+rVV10 single point on a slab, with a search for lower electronic states, 2 runs (76 to 86 atoms): 201 to 254 s each on 16 vCPUs (AMD EPYC).", "optB88-vdW single point on a slab, with a search for lower electronic states, 2 runs (76 to 86 atoms): 77 to 106 s each on 16 vCPUs (AMD EPYC).", "RPBE single point on a slab, with a search for lower electronic states, 2 runs (76 to 86 atoms): 88 to 183 s each on 16 vCPUs (Intel Xeon).", "rev-vdW-DF2 force constants of an adsorbate by finite differences in the DFT code, 2 runs (86 atoms): 1,008 to 1,300 s each on 16 vCPUs (Intel Xeon)."]}